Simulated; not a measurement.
{"formula": "MgCdS2", "space_group": "P1", "property": "effective masses", "method": {"name": "r²SCAN without spin–orbit coupling or phonons, as the bare bands' conductivity masses, averaged over each edge's carriers at 300 K", "program": "The DFT code and BoltzTraP2 26.3.1", "known_error": "In our tests against HSE06 with spin–orbit coupling, r²SCAN's mean masses were 8% off for the electrons of 12 semiconductors and 13% off for the holes of nine, which were mostly too light."}, "notes": ["A carrier's mass is the harmonic mean over directions.", "The distance to the next band is the least at one k-point, among the states within 0.1 eV of the edge.", "The remaining notes are on the crystal's structure and ground state.", "The gap in r²SCAN is typically 20 to 30% too narrow, by our tests."], "caution": "The crystal's structure or ground state is in some doubt; see the notes after the results.", "structure": {"cell": {"a": 3.89, "b": 6.498, "c": 7.406, "alpha": 90.16, "beta": 90.42, "gamma": 97.94}, "sites": [["Mg", "1a", 0, 0, 0], ["Mg", "1a", 0.2773, 0.5836, 0.7134], ["Cd", "1a", 0.5243, 0.5, 0.1691], ["Cd", "1a", 0.7722, 0.0801, 0.4673], ["S", "1a", 0.3329, 0.3375, 0.4705], ["S", "1a", 0.4914, 0.89, 0.1825], ["S", "1a", 0.8361, 0.8197, 0.7114], ["S", "1a", 0.9968, 0.3752, 0.9681]], "relaxed_in": "r²SCAN", "starting_structure": "a calculated one from the Alexandria database"}, "values": {"electron_mass_mₑ": 0.24, "electron_masses_by_direction_mₑ": {"at 24° from [10−1]": 0.22, "at 13° from [1−11]": 0.23, "at 9° from [111]": 0.25}, "electron_density_of_states_mass_mₑ": 0.23, "effective_density_of_conduction_states_at_300_K_per_cm3": 2.8e+18, "conduction_bottom_at": "Γ", "distance_to_the_next_conduction_band_eV": 1.57, "hole_mass_mₑ": 1.5, "hole_masses_by_direction_mₑ": {"at 6° from a": 0.59, "at 7° from c": 4.6, "at 4° from the normal to the ac plane": 13}, "hole_density_of_states_mass_mₑ": 3.6, "effective_density_of_valence_states_at_300_K_per_cm3": 1.7e+20, "valence_top_at": "Γ", "distance_to_the_next_valence_band_eV": 0.02}, "ground_state": {"method": "r²SCAN", "program": "dft", "energy_above_hull_meV_per_atom": 84, "magnetic_order": "none"}, "notes_on_the_results": {"notes": ["The remaining notes are on the crystal's structure and ground state.", "Another structure of this formula, one built by analogy in space group P-4m2, lies 66 meV per atom below the crystal."]}, "run_times": {"this_property": ["r²SCAN single point with band energies, 5 runs (8 atoms, 60 k-points): from 7 s (bands at 136 k-points) to 11 s (bands at 320 k-points) on 16 vCPUs (AMD EPYC), summing to 43 s.", "r²SCAN single point with band energies (8 atoms, 60 k-points, bands at 1 k-point): 5 s on 4 vCPUs (AMD EPYC).", "BoltzTraP2, band interpolation and Boltzmann transport (8 atoms, 5 bands, 668 irreducible k-points): 11 s on 4 vCPUs (AMD EPYC).", "Together these used 13 vCPU-minutes."]}}